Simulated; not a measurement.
{"formula": "MgPd6Sb2", "space_group": "C2/m", "property": "plasma frequency and Fermi velocity", "method": {"name": "r²SCAN", "program": "The DFT code and BoltzTraP2 26.3.1", "known_error": "In our tests on 28 metals, its plasma frequencies missed the measured ones by 13% in the median and were mostly too high, most of all in the magnets Fe and FeSn, at 1.7 and 2.6 times the measured."}, "notes": ["BoltzTraP2 interpolated the bands from 1024 irreducible k-points. The sums over the Fermi surface are at 300 K, without spin–orbit coupling. The plasma frequency is Drude's, unscreened. All electrons are taken to have one mean free path λ, which isn't calculated. Correlations that make electrons heavier are left out."], "structure": {"cell": {"a": 8.762, "b": 4.243, "c": 8.288, "beta": 106.08}, "sites": [["Mg", "2a", 0, 0, 0], ["Pd", "4i", 0.0025, 0, 0.3211], ["Pd", "4i", 0.3364, 0, 0.4345], ["Pd", "4i", 0.3534, 0, 0.0869], ["Sb", "4i", 0.3135, 0, 0.75]], "relaxed_in": "r²SCAN", "starting_structure": "a calculated one from the Alexandria database"}, "values": {"plasma_frequency_eV": 5.0, "rms_fermi_velocity_1e5_m_per_s": 6.4, "resistivity_times_mean_free_path_1e-16_ohm_m2": 13.1, "lowest_plasma_frequency_eV": 4.28, "highest_plasma_frequency_eV": 5.86, "resistivity_times_mean_free_path_along_best_axis_1e-16_ohm_m2": 9.75, "resistivity_times_mean_free_path_along_worst_axis_1e-16_ohm_m2": 18.0}, "ground_state": {"method": "r²SCAN", "program": "dft", "energy_above_hull_meV_per_atom": 46, "magnetic_order": "none"}, "notes_on_the_results": {"notes": ["The plasma frequency is 5.86 eV at 3° from a, 4.73 along b and 4.28 at 3° from the normal to the ab plane, with a root mean square of 5.00. On their own k-mesh, these sums have 0.38 states per eV and atom at the Fermi level.", "The resistivity times λ is 9.75 × 10⁻¹⁶ Ω m² at 5° from a, 14.1 along b and 18.0 at 5° from the normal to the ab plane, with a harmonic mean of 13.1."]}, "run_times": {"this_property": ["r²SCAN single point with band energies, 5 runs (9 atoms, 300 k-points): from 12 s (bands at 164 k-points) to 31 s (bands at 1,024 k-points) on 16 vCPUs, summing to 1.7 min.", "BoltzTraP2, band interpolation and Boltzmann transport, 3 runs (9 atoms, 5 bands): from 7 s (164 irreducible k-points) to 10 s (1,024 irreducible k-points) on 4 vCPUs (Intel Xeon), summing to 25 s.", "Together these used 28 vCPU-minutes."]}}